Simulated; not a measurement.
{"formula": "Cs3AcBi2Te6", "space_group": "C2/m", "property": "electric field gradients and quadrupole couplings", "method": {"name": "r²SCAN+rVV10", "program": "dft", "known_error": "In our tests on 74 crystals, 83 quadrupole couplings of various elements lay typically 10% from the measured ones, and within 25% four times in five, though small ones can be far off."}, "notes": ["The gradients are for atoms at rest. Vzz is the tensor's principal value of largest size. A coupling is the size of eQVzz/h, for the isotope's tabulated quadrupole moment Q (Stone, IAEA, INDC(NDS)-0833, 2021, and for Bi arXiv:2503.19488). A site's number counts its element's sites in the structure's order. The gradients are calculated with harder PAW data than usual, which can change the gradients at elements other than Bi by about a tenth.", "Spin–orbit coupling is left out, which can move the gradients at and beside Bi and Te. In our tests it moved some heavy elements' by next to nothing, and Bi's in Bi₂Se₃ by over half.", "The remaining notes are on the crystal's structure and ground state.", "Without spin–orbit coupling, the gap in r²SCAN+rVV10 of a compound of Pb, Bi or Po can be far wider than the real one, as it is in PbTe and Bi₂Te₃.", "With spin–orbit coupling a gap in r²SCAN+rVV10 is usually too narrow, so it needn't be nearer the real one than the gap without."], "structure": {"cell": {"a": 8.106, "b": 14.039, "c": 9.3, "beta": 106.94}, "sites": [["Cs", "2a", 0, 0, 0], ["Cs", "4g", 0, 0.3384, 0], ["Bi", "4h", 0, 0.1671, 0.5], ["Ac", "2d", 0, 0.5, 0.5], ["Te", "4i", 0.217, 0, 0.6965], ["Te", "8j", 0.2409, 0.3258, 0.6991]], "relaxed_in": "r²SCAN+rVV10", "starting_structure": "a calculated one from the Alexandria database"}, "values": {"sites": {"Cs1": {"Vzz_1e21_V_per_m2": -9.68, "asymmetry": 0.06, "isotope": "133Cs", "quadrupole_coupling_size_MHz": 0.803, "highest_NQR_line_MHz": 0.172}, "Cs2": {"Vzz_1e21_V_per_m2": -9.05, "asymmetry": 0.05, "isotope": "133Cs", "quadrupole_coupling_size_MHz": 0.751, "highest_NQR_line_MHz": 0.161}, "Bi": {"Vzz_1e21_V_per_m2": -3.22, "asymmetry": 0.06, "Vzz_axis": "at 55° to its shortest bond (to Te)", "isotope": "209Bi", "quadrupole_coupling_size_MHz": 32.9, "highest_NQR_line_MHz": 5.48}, "Ac": {"Vzz_1e21_V_per_m2": 9.12, "asymmetry": 0.15}, "Te1": {"Vzz_1e21_V_per_m2": -24.8, "asymmetry": 0.31}, "Te2": {"Vzz_1e21_V_per_m2": -24.7, "asymmetry": 0.25}}}, "ground_state": {"method": "r²SCAN+rVV10", "program": "dft", "energy_above_hull_meV_per_atom": 10, "magnetic_order": "none"}, "notes_on_the_results": {"notes": ["By Löwdin's projections, Bi's p orbital along the axis of Vzz holds 0.82 electrons, and the two across it 0.81 each on average. These counts move charge from anions to cations, so they compare only between sites with like neighbours, and to about 0.03 electron. In our tests an imbalance of under 0.2 electron followed the gradient poorly."]}, "run_times": {"this_property": ["r²SCAN+rVV10 single point with electric field gradients (12 atoms, 96 k-points, 800 eV cutoff): 58 s on 16 vCPUs (Intel Xeon).", "r²SCAN+rVV10 single point (12 atoms, 96 k-points): 82 s on 16 vCPUs (Intel Xeon).", "Together these used 37 vCPU-minutes."]}}